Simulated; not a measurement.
{"formula": "Mg14HfZn", "space_group": "P-6m2", "property": "orbital make-up of the electronic states", "method": {"name": "r²SCAN, with Löwdin's projections of the states", "program": "our DFT code", "known_error": "In our tests on 61 crystals, our DFT code and VASP agreed within 0.05 eV on a centre and 1 point on a share nine times in ten, but another choice of orbitals often changes a share by 10 to 60% of itself, and typically moves a centre by 0.1 eV, or by 0.3 for an early metal's d and 0.7 for a metal's p."}, "notes": ["Our DFT code projects the states on free atoms' orbitals, made orthogonal by Löwdin's method, and our own script averages over energy, so counts and shares are approximate.", "A shell's centre is the mean energy of the middle 80% of its filled states, over all its element's atoms, and its marks are the means around their 10% and 90% points. Its count includes its share of the bonds, so a formally empty shell has one too.", "In our tests against measurement (in arXiv:1505.05245 and arXiv:2007.11150), r²SCAN put the d states of Zn and Cd 1.6 to 3.2 eV too high.", "Energies are from the Fermi level, and states are counted down to −17 eV. A shell may have gaps between its marks, so its centre is a mean and needn't be a level. Weight in a distant band can pull a mark far out, and the centre too.", "Densities of states are of both spins, and are converged to about 5%, except beside narrow peaks and in dips. Those at the Fermi level are averaged over about 0.1 eV, so beside a steep edge they take in its tail.", "These states are calculated without spin–orbit coupling, which would split Hf 5d."], "caution": "Some of these results are doubtful; see the notes after them.", "values": {"filled_shells": {"Hf 5d": {"electrons_per_atom": 4.1, "centre_eV": -1.12, "lower_mark_eV": -3.1, "upper_mark_eV": -0.2}, "Zn 3d": {"electrons_per_atom": 10.0, "centre_eV": -7.4, "lower_mark_eV": -7.4, "upper_mark_eV": -7.4}}, "states_at_the_fermi_level_per_eV_per_atom": 0.44, "mean_states_per_eV_per_atom_in_ranges_from_the_fermi_level": {"−1.5 to 0 eV": 0.46, "−0.3 to 0 eV": 0.43, "0 to 0.3 eV": 0.45, "0 to 1.5 eV": 0.43}, "shares_at_the_fermi_level_percent": {"Hf 5d": 28, "the rest": 72}, "states_at_the_fermi_level_per_eV_per_atom_of_its_element": {"Hf 5d": 1.96, "Zn 3d": 0.003}}, "structure": {"cell": {"a": 6.327, "c": 10.036}, "sites": [["Mg", "2g", 0, 0, 0.2423], ["Mg", "3j", 0.8286, 0.1714, 0], ["Mg", "3k", 0.8357, 0.1643, 0.5], ["Mg", "6n", 0.4948, 0.5052, 0.2543], ["Hf", "1c", "1/3", "2/3", 0], ["Zn", "1d", "1/3", "2/3", 0.5]], "relaxed_in": "r²SCAN", "starting_structure": "a calculated one from the Alexandria database"}, "ground_state": {"method": "r²SCAN", "program": "our DFT code", "energy_above_hull_meV_per_atom": 73, "magnetic_order": "none"}, "notes_on_the_results": {"notes": ["Within 1.5 eV of the Fermi level the density of states, per eV and atom and averaged over about 0.1 eV, is highest (0.56) at −0.85 eV. Within 1.5 eV of the Fermi level it is lowest (0.36) at +1.35 eV.", "The rest of the states lies in shells that aren't named, such as most elements' outer s, or in no orbital, as between the atoms. At the Fermi level it is so large that the named shells are a poor description. Most metals' empty p shells aren't projected on, so their neighbours' counts and shares take in part of that weight.", "The remaining notes are on the crystal's structure and ground state.", "Another structure of this formula, one from the Materials Project in space group Amm2, lies 6 meV per atom below the crystal."]}, "run_times": {"this_property": ["Our DFT code, r²SCAN single point with density of states (16 atoms, 196 k-points, 1,008-point k-mesh for the density of states): 35 s on 16 vCPUs (AMD EPYC)."]}}